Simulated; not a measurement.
{"formula": "ZrSnSeS3", "space_group": "Pmn2_1", "property": "refractive index and optical absorption", "method": {"name": "r²SCAN+rVV10 by independent particles, moved to HSE06's gap, without excitons, local fields, phonons or spin–orbit coupling", "program": "dft", "known_error": "In our tests on 54 crystals with direct gaps over 1.2 eV, it missed the refractive index measured below the gap by 3% on average, while Abbe numbers were about a quarter too high, and absorption near the edge was often only half the measured."}, "notes": ["Local fields would lower the index and the absorption most for light polarised perpendicular to its layers. In our tests on four layered semiconductors, that index less the one within the layers was 0.2 to 0.6 too high, so a large birefringence may be half the real one, and a small one many times too small or of the wrong sign."], "caution": "Some of these results are doubtful; see the notes after them.", "structure": {"cell": {"a": 3.7, "b": 6.507, "c": 12.041}, "sites": [["Zr", "2a", 0, 0.0716, 0], ["Sn", "2a", 0, 0.4187, 0.4822], ["Se", "2a", 0, 0.4083, 0.8558], ["S", "2a", 0, 0.0767, 0.3732], ["S", "2a", 0, 0.7301, 0.1083], ["S", "2a", 0, 0.7543, 0.6104]], "relaxed_in": "r²SCAN+rVV10", "starting_structure": "a calculated one from the Open Quantum Materials Database"}, "values": {"refractive_index_at_long_wavelengths": 2.93, "electronic_permittivity": 8.6, "refractive_index_at_589_nm": 3.34, "refractive_index_at_589_nm_by_polarisation": {"along a": 3.62, "along b": 3.51, "along c": 2.85}, "birefringence_at_long_wavelengths": 0.413, "birefringence_at_589_nm": 0.771, "abbe_number": null, "onset_of_direct_absorption_at_1_per_μm_eV": 1.5, "onset_above_band_gap_eV": 0.72, "onset_of_direct_absorption_at_10_per_μm_eV": 2.08, "direct_absorption_at_589_nm_per_μm": 10, "efficiency_of_an_ideal_solar_cell_0.5_μm_thick_by_direct_absorption_percent": 13.5}, "ground_state": {"method": "r²SCAN+rVV10", "program": "dft", "energy_above_hull_meV_per_atom": 79, "magnetic_order": "none"}, "notes_on_the_results": {"notes": ["Every transition is moved up by 0.47 eV, which makes the least direct gap 1.32 eV, as in HSE06. The band gap in HSE06 is 0.78 eV, and without phonons nothing is absorbed between the two.", "The transition across r²SCAN+rVV10's least direct gap, at Γ, is weak: its Kane energy 2|p|²/m is 0.42 eV, as a mean over polarisations (0.00 along a, 0.00 along b and 1.3 along c). The first transition at that point whose mean Kane energy is 1 eV or more lies 0.17 eV higher.", "Some polarisation reaches 1 per μm at 1.39 eV, and at 1.63 eV all of them do, a spread of 0.24 eV. By axis, it is first reached at 1.63 eV along a, 1.49 eV along b and 1.39 eV along c.", "Up to 8 eV, the mean ε₂, smoothed by 0.1 eV, has peaks of 7.5 at 2.6 eV and 12 at 6.5 eV.", "Light of 589 nm lies above the direct gap, so the index there is the real part of a complex one, which we haven't tested and which can change fast with the wavelength. The mean index rises by 0.2018 from 656 to 486 nm, for an Abbe number of 11.6, which doesn't count, since the crystal absorbs at or near those wavelengths.", "Sunlight (AM1.5G) offers 55.4 mA/cm² above the band gap of 0.78 eV, of which a film 500 nm thick on a mirror, with no reflection at its front, absorbs 30.1 by direct transitions. With only the radiative loss of a perfect absorber with that gap, a film's efficiency would be 13.5%. With so indirect a gap a real film also absorbs with a phonon's help, as silicon does, and could be far more efficient.", "Spin–orbit coupling, which is left out, narrows the band gap by 0.05 eV, but hardly changes the least direct one.", "The onsets share the error of HSE06's gap. In our tests on 27 semiconductors to which it gave under 1 eV, HSE06 missed the measured gap by 0.2 eV on average.", "The remaining notes are on the crystal's structure and ground state.", "In r²SCAN+rVV10, a gap as narrow as this crystal's is often half the real one, or less."]}, "run_times": {"this_property": ["HSE06 single point with band energies (12 atoms, 64 k-points, bands at 3 k-points): 32 s on 16 vCPUs (AMD EPYC).", "r²SCAN+rVV10 single point with independent-particle optics (12 atoms, 112 k-points, 56-point k-mesh for the optics, 124 bands, k·p interpolation between the k-points): 68 s on 4 vCPUs (AMD EPYC).", "r²SCAN+rVV10 single point with independent-particle optics (12 atoms, 112 k-points, 1 k-point for the optics, 29 empty bands): 49 s on 4 vCPUs (AMD EPYC).", "Together these used 16 vCPU-minutes."]}}